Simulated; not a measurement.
{"formula": "Y2NiPt", "space_group": "Pmn2_1", "property": "optical response and colour of a metal", "method": {"name": "r²SCAN", "program": "dft", "known_error": "In our tests on 21 metals, its reflectance near 633 nm missed the measured one by 4 percentage points in the median, but by 19 to 28 in copper, TiN and AuAl₂, and in an earlier test by 38 in VN."}, "notes": ["The spectrum is that of independent particles, without local fields or spin–orbit coupling. The free electrons' damping isn't calculated, but taken as 0.1 eV. The transitions between bands are smeared by 0.1 eV, and their lifetimes, which would smooth peaks and dips, are left out.", "A reflectance is a flat surface's at normal incidence, and the colour is that of its mirror reflection in daylight. They and ε are means over polarisations. The film is free-standing and has that mean ε, and the sunlight is AM1.5G. The sphere is far smaller than the wavelength, and a value for a range is a mean over photon energy.", "The lowest plasmon is taken as the first energy at which ε₁ rises through zero with an ε₂ under 2, or under 5 if that zero is sharp. The strongest peak of energy loss can lie far higher. Over 8 eV ε₁ often grazes zero, so the plasmon can be many eV wide, and another zero could have counted. Its energy hasn't been tested against measurement."], "structure": {"cell": {"a": 4.299, "b": 7.163, "c": 5.502}, "sites": [["Y", "2a", 0, 0.0691, 0], ["Y", "2a", 0, 0.5708, 0.2333], ["Ni", "2a", 0, 0.2096, 0.5013], ["Pt", "2a", 0, 0.7111, 0.7337]], "relaxed_in": "r²SCAN", "starting_structure": "a calculated one from the Open Quantum Materials Database"}, "values": {"unscreened_plasma_energy_of_free_electrons_eV": 3.62, "least_unscreened_plasma_energy_over_polarisations_eV": 2.86, "polarisation_of_plasmon_and_onset": "along a", "lowest_plasmon_eV": 12.41, "interband_onset_eV": null, "reflectance_percent": {"450 nm": 54, "550 nm": 56, "633 nm": 55, "650 nm": 55}, "permittivity_at_633_nm": {"ε1": -2.0, "ε2": 20}, "interband_ε2": {"0.5 eV": 35, "0.75 eV": 47, "1 eV": 36, "1.25 eV": 29, "1.5 eV": 26, "2 eV": 20, "3 eV": 10, "5 eV": 6.8}, "plasmonic_quality_−ε1/ε2_at_633_nm": 0.1, "colour_CIELAB": {"L*": 80, "a*": -1, "b*": 2, "C*": 2}, "sunlight_absorbed_by_an_opaque_piece_percent": 41, "daylight_through_a_10_nm_film_percent": 25, "width_of_hyperbolic_range_eV": 0.0, "absorption_of_a_small_sphere_in_water_um2_per_um3": {"400 to 700 nm": 19, "700 to 1350 nm": 5.3}, "mean_interband_ε2_from_800_to_2500_nm": 35}, "ground_state": {"method": "r²SCAN", "program": "dft", "energy_above_hull_meV_per_atom": 0, "magnetic_order": "none"}, "notes_on_the_results": {"notes": ["The free electrons' plasma energy is 3.62 eV (4.1 along a, 3.8 along b and 2.9 along c). The plasmon is given for light polarised along a, where the crystal conducts best. That polarisation's ε₁ first rises through zero at 7.27 eV, but with an ε₂ of 3.7 that is too damped to count as a plasmon. With such a loss a zero counts only if its width is under a fifth of its energy, and this one's width is 6.03 eV. The lowest zero that is sharp, or has little loss, is the plasmon at 12.41 eV.", "Up to 8 eV, the mean ε₂ of the transitions between bands has a local peak of 47 at 0.8 eV. For light polarised along a, the ε₂ of the transitions between bands is already over 1 at 0.3 eV, the lowest energy that is looked at, so no onset is given. A clear window, in which it stays under 1 just above the plasmon, is looked for only where the plasmon lies under 5 eV.", "At 633 nm, depending on the polarisation, it reflects 54% along a, 59% along b and 53% along c, a contrast of 5 points by the unrounded values.", "The absorption of a small sphere of it in water has no strong, clear peak between 0.5 and 5 eV, but rises to 69 μm² per μm³ by 5 eV. The sphere's plasmon needs ε₁ near −3.5 and a small ε₂.", "From 0.43 eV to 1.55 eV, ε₁ is negative for one polarisation and positive for another, and that is the widest of several such stretches. But to count as hyperbolic it has to be larger in size than ε₂ in both, and no such range is 0.05 eV wide. Within that stretch it comes nearest at 0.56 eV, where ε is −11 + 55i along a, −22 + 39i along b and 22 + 40i along c."]}, "run_times": {"this_property": ["r²SCAN single point with independent-particle optics (8 atoms, 320 k-points, 80-point k-mesh for the optics, 149 bands, k·p interpolation between the k-points): 98 s on 4 vCPUs (AMD EPYC)."]}}